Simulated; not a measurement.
{"property": "energy of a planar fault", "host": "Si", "host_structure": "diamond-cubic", "fault": "intrinsic stacking fault on (1 1 1)", "condition": "+2% of biaxial strain", "series": ["The intrinsic stacking fault on (1 1 1) in diamond-cubic Si, by biaxial strain"], "definition": "The energy is the excess over the perfect crystal, for each unit of the fault's area. The strain lies in the fault's plane, and the crystal is free along the normal.", "method": "r²SCAN, with plane waves and PAW, in a periodic cell of 28 atoms with no vacuum, and one fault in its 44 Å. The stacking defines the structure, so none was searched for. The atoms and the cell relaxed along the normal, keeping the threefold symmetry. The plane waves faded out smoothly about a cutoff of 300 eV, with Gaussian smearing of 0.01 eV, and energies are taken to zero width. It was relaxed on 7×7×1 k-points, and its energy is on 12×12×1. The DFT code's search for lower electronic states ran on each final structure, and included magnetic ones. HSE06, PBEsol and LDA repeated it as single points on r²SCAN's structures, at 300, 300 and 300 eV. The structures were scaled by 0.998 for PBEsol and 0.992 for LDA, which brings the pure host to that functional's own volume. HSE06 took the coarser mesh, and its energies add r²SCAN's change from that to the finer one. TASK gave band edges alone. There is no spin–orbit coupling, and no vibration or temperature. Neighbours are listed out to 2.88 Å, or to 1.22 times the nearest one's distance if that is more.", "known_errors": "Against measured intrinsic, I2 and single Shockley faults in 20 semiconductors, the median error was 10% (6 mJ/m²) in r²SCAN, 11% in HSE06, 18% in PBEsol and 29% in LDA. r²SCAN missed by a factor of 1.7 to 4.6 in ZnO, where it was low, and in GaN, InN, BeO, ZnS and ZnSe, where it was high. Other stackings' energies weren't checked. Cells half as long again moved 14 faults' energies by 1.2 mJ/m² (0.5%) on average, and at most by 9 (2.5%). The effect of strain or of carriers hasn't been checked against measurements.", "fault_energy_mJ_per_m2": {"r2SCAN": 81.2, "HSE06": 77.0, "PBEsol": 60.2, "LDA": 63.2}, "agreement": "The methods agree on the sign. They span 21, or 30% of their mean size.", "band_edges": {"about": "These are one-electron levels of the repeated cell, with no exciton. Each shift is from the perfect crystal's edge, aligned by the atoms' potentials midway between faults, and a narrowing over the gap means that the bands overlap. r²SCAN looked for the edges at the crystal's valleys and along lines of the plane's zone, and the other functionals took its best k-points, which are in the cell's first two reciprocal vectors. A share is a level's within 4 Å of a fault's middle, where 21% of the atoms lie. A level that the fault binds weakly or repels depends on the faults' spacing. A shift away from the gap comes from the repetition, and a lone fault has none. Against 12 measured falls of an exciton's energy at stacking faults, HSE06's narrowing had a median error of 23% (0.03 eV). It was within 15% for six of seven faults in 4H-SiC and 78% too large for the (4,1) fault, and 31 to 52% too small in GaN, ZnO and GaAs. Other boundaries' levels weren't checked. Cells half as long again moved five narrowings by 0.02 eV (14%) on average, and more than doubled 3C-SiC's, which is polar.", "HSE06": {"perfect_gap_eV": 1.021, "narrowing_eV": -0.013, "last_filled_level": {"shift_eV": -0.01, "share_near_a_fault": 0.2, "k_in_the_plane": [0.0, 0.0]}, "first_empty_level": {"shift_eV": 0.003, "share_near_a_fault": 0.28, "k_in_the_plane": [0.417, 0.0]}}, "r2SCAN": {"perfect_gap_eV": 0.652, "narrowing_eV": -0.011, "last_filled_level": {"shift_eV": -0.011, "share_near_a_fault": 0.2, "k_in_the_plane": [0.0, 0.0]}, "first_empty_level": {"shift_eV": -0.001, "share_near_a_fault": 0.47, "k_in_the_plane": [0.475, 0.0]}}, "TASK": {"perfect_gap_eV": 0.898, "narrowing_eV": -0.026, "last_filled_level": {"shift_eV": -0.013, "share_near_a_fault": 0.2, "k_in_the_plane": [0.0, 0.0]}, "first_empty_level": {"shift_eV": 0.013, "share_near_a_fault": 0.21, "k_in_the_plane": [0.417, 0.0]}}, "agreement_on_the_narrowing": "The methods agree on the sign. They span 0.015, or 90% of their mean size."}, "at_the_fault_r2SCAN": {"energy_for_each_cell_of_the_plane_meV": 67.7, "area_of_that_cell_ang2": 13.35, "on_the_coarser_mesh_mJ_per_m2": 83.0, "expansion_along_the_normal_ang": 0.055, "layers_by_cubic_or_hexagonal_stacking": "cccccchhcccccc", "nearest_inequivalent_atoms": [{"element": "Si", "height_ang": -3.53, "stacking": "cubic", "neighbours_ang": "1 Si at 2.358, 3 Si at 2.393", "bader_charge_e": 0.01}, {"element": "Si", "height_ang": -2.76, "stacking": "hexagonal", "neighbours_ang": "1 Si at 2.380, 3 Si at 2.393", "bader_charge_e": -0.01}, {"element": "Si", "height_ang": -0.38, "stacking": "hexagonal", "neighbours_ang": "1 Si at 2.380, 3 Si at 2.394", "bader_charge_e": -0.01}]}, "perfect_crystal_r2SCAN": {"space_group": "Fd-3m (227)", "unstrained_cell_to_which_the_indices_refer": {"a_ang": 5.444, "b_ang": 5.444, "c_ang": 5.444, "alpha": 90.0, "beta": 90.0, "gamma": 90.0}, "bulk_modulus_at_fixed_shape_and_sites_GPa": 97, "unstrained_gap_eV": 0.77, "stress_xx_yy_zz_GPa_tension_positive": [4.3, 4.3, 0.0], "atoms": [{"element": "Si", "neighbours_ang": "1 Si at 2.360, 3 Si at 2.391", "bader_charge_e": 0.0}]}, "structure_r2SCAN": {"space_group": "P-3m1 (164)", "cell_ang": [[3.927, 0.0, 0.0], [1.963, 3.401, 0.0], [0.0, 0.0, 43.718]], "atoms_ang": ["Si 0.000 0.000 -0.028", "Si 0.000 0.000 2.332", "Si 3.927 2.267 3.091", "Si 3.927 2.267 5.451", "Si 1.963 1.134 6.209", "Si 1.963 1.134 8.569", "Si 0.000 0.000 9.328", "Si 0.000 0.000 11.688", "Si 3.927 2.267 12.446", "Si 3.927 2.267 14.806", "Si 1.963 1.134 15.564", "Si 1.963 1.134 17.923", "Si 0.000 0.000 18.687", "Si 0.000 0.000 21.067", "Si 1.963 1.134 21.837", "Si 1.963 1.134 24.216", "Si 0.000 0.000 24.981", "Si 0.000 0.000 27.339", "Si 3.927 2.267 28.097", "Si 3.927 2.267 30.457", "Si 1.963 1.134 31.216", "Si 1.963 1.134 33.576", "Si 0.000 0.000 34.334", "Si 0.000 0.000 36.694", "Si 3.927 2.267 37.453", "Si 3.927 2.267 39.813", "Si 1.963 1.134 40.571", "Si 1.963 1.134 42.931"]}, "run_times": ["r²SCAN relaxation of the perfect crystal, in the DFT code (2 atoms): 6 s on 8 vCPUs (AMD EPYC).", "r²SCAN relaxation of a fault, with single points of it and of the perfect crystal, in the DFT code (28 atoms): 55 s on 16 vCPUs (AMD EPYC).", "HSE06 single points on r²SCAN's structures, in the DFT code (28 atoms): 17 s on one H200.", "PBEsol search for the perfect crystal's volume, in the DFT code (2 atoms): 4 s on 8 vCPUs (AMD EPYC).", "PBEsol single points on r²SCAN's structures, in the DFT code (28 atoms): 30 s on 16 vCPUs (AMD EPYC).", "LDA search for the perfect crystal's volume, in the DFT code (2 atoms): 4 s on 8 vCPUs (AMD EPYC).", "LDA single points on r²SCAN's structures, in the DFT code (28 atoms): 31 s on 16 vCPUs (AMD EPYC).", "TASK single points on r²SCAN's structures, in the DFT code (28 atoms): 59 s on 16 vCPUs (AMD EPYC)."]}